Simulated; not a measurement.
{"formula": "Ba6AuAs2", "space_group": "C2/m", "property": "Mössbauer parameters", "of": {"nucleus": "197Au"}, "method": {"name": "r²SCAN+rVV10", "program": "dft", "known_error": "Those of linear gold(I) were 11 to 38% too small, and those of square-planar gold(III) up to 1.9 mm/s off, most of all where the measured one is near zero. These runs use the DFT code's usual PAW data, as the ground state did."}, "notes": ["The hyperfine field rests on the calculated magnetic order, leaves out its orbital and dipolar parts, which can be as large, and isn't given as a value. It has hardly been tested at this nucleus, and may be several times off.", "Spin–orbit coupling is left out, which can move the gradients at and beside Au. In our tests it moved some heavy elements' by next to nothing, and Bi's in Bi₂Se₃ by over half.", "The gradients are those of the magnetic state, whose order, uneven filling of the orbitals or slight distortion can give a site a gradient or an asymmetry that the structure's symmetry forbids.", "The line was fitted to shifts from −1.47 to +2.45 mm/s, so one outside that range may be further off.", "The remaining notes are on the crystal's structure and ground state.", "r²SCAN+rVV10 can give a metal moments that are too large, or that the real one lacks, and can choose the wrong order."], "values": {"sites": {"Au": {"isomer_shift_mm_per_s": null, "quadrupole_splitting_mm_per_s": 2.2, "Vzz_1e21_V_per_m2": 20.4, "asymmetry": 0.31, "Vzz_axis": "at 28° to its shortest bond (to Ba)", "contact_hyperfine_field_T": null}}}, "structure": {"cell": {"a": 20.62, "b": 4.743, "c": 9.327, "beta": 102.48}, "sites": [["Ba", "4i", 0.1618, 0, 0.0987], ["Ba", "4i", 0.1733, 0, 0.5785], ["Ba", "4i", 0.4946, 0, 0.7502], ["Au", "2a", 0, 0, 0], ["As", "4i", 0.3357, 0, 0.662]], "relaxed_in": "r²SCAN+rVV10", "starting_structure": "a calculated one from the Alexandria database"}, "ground_state": {"method": "r²SCAN+rVV10", "program": "dft", "energy_above_hull_meV_per_atom": 69, "magnetic_order": "antiferromagnetic"}, "notes_on_the_results": {"notes": ["The parameters are for atoms at rest. Velocities are for the γ ray of 77.3 keV. The splitting has the sign of eQVzz, for the ground level's tabulated quadrupole moment Q of +547 mb (Stone, IAEA, INDC(NDS)-0833, 2021).", "At Au the isomer shift comes out as +8.58 mm/s.", "At Au the calculation gives a contact hyperfine field of size 61.7 T.", "The isomer shift is against a source in Pt, from the density at the nucleus by a straight line that is fitted to the measured shifts of 12 sites. It misses those by nearly a fifth of their range, so the shift isn't given as a value."]}, "run_times": {"this_property": ["r²SCAN+rVV10 single point with electric field gradients (18 atoms, 216 k-points, spin-polarised): 8.3 min on 16 vCPUs (Intel Xeon).", "r²SCAN+rVV10 single point with electric field gradients on a coarser k-mesh as a check (18 atoms, 120 k-points, spin-polarised): 4.7 min on 16 vCPUs (Intel Xeon).", "Together these used 3.5 vCPU-hours."]}}